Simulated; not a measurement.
{"formula": "NdCoSi", "space_group": "P4/nmm", "property": "magnetic moments under pressure", "method": {"name": "r²SCAN, from cells of slightly less and more volume with the shape and atoms relaxed, at 0 K", "program": "our DFT code", "known_error": "In our tests of r²SCAN on three strongly magnetic metals, the net moment's fall with pressure was within 12% of the measured one in two of them, but three times too small in YFe₂, and in 29 crystals whose d ln m/d ln V was 1 or more, another meta-GGA found no magnetic order in half, and typically differed by a factor of two in the rest; none of those tests used our PAW files with 4f in the core."}, "notes": ["The remaining notes are on the crystal's structure and ground state.", "Nd is calculated as trivalent, with its 4f electrons held in the core, so their moment and levels are left out. Its PAW file is pslibrary's, regenerated with an added f projector that was set by agreement with VASP.", "r²SCAN can give a metal moments that are too large, or that the real one lacks, and can choose the wrong order."], "caution": "The crystal's structure or ground state is in some doubt; see the notes after the results.", "structure": {"origin_choice": 2, "cell": {"a": 4.033, "c": 7.024}, "sites": [["Nd", "2c", 0.25, 0.25, 0.31], ["Co", "2a", 0.75, 0.25, 0], ["Si", "2c", 0.25, 0.25, 0.8327]], "relaxed_in": "r²SCAN", "starting_structure": "a calculated one from the Materials Project"}, "values": {"log_moment_slope_with_log_volume": 0.46, "hydrostatic_bulk_modulus_GPa": 63.2}, "ground_state": {"method": "r²SCAN", "program": "our DFT code", "energy_above_hull_meV_per_atom": 0, "magnetic_order_without_4f_moments": "antiferromagnetic"}, "notes_on_the_results": {"notes": ["With 2% less and more volume (steps of 0.02 in ln V), and the shape and atoms relaxed, in the same magnetic order, the pressure changes by +1.40 and −1.13 GPa, which is a bulk modulus of 63.2 GPa. Each 1% of volume changes a by 0.13% and c by 0.75%.", "The integral of the spin density's size, which is 0.35 μB per atom, changes by −0.87% when squeezed and by +0.98% when stretched, so d ln m/d ln V is 0.46.", "The remaining notes are on the crystal's structure and ground state.", "Learned potentials relaxed some other structures of this formula and put them higher, and DFT didn't calculate them, so one may still be lower.", "In its magnetic order, a distortion strains the crystal by up to 0.9%, which is averaged out in the structure that is given."]}, "run_times": {"this_property": ["Our DFT code, r²SCAN relaxation in a fixed cell, 8 runs (12 atoms, 360 k-points, spin-polarised): from 25 s (1 step) to 65 s (4 steps) on 16 vCPUs (AMD EPYC), summing to 5.8 min."]}}